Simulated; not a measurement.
{"formula": "La2NiRhZn4", "space_group": "Amm2", "property": "relaxed structure and formation energy", "method": {"name": "r²SCAN", "program": "dft", "known_error": "On alloys and other crystals with few anions or none in our tests, it missed measured formation enthalpies by 0.05 eV per atom and volumes by 1.5% on average. Its competing phases and elements may have used one too. Put on one zero, their energies agreed within 0.13 meV per atom in nine of ten, but about one magnetic run in fifty ended in another state."}, "notes": ["A learned potential took the relaxation's first steps, and DFT finished it. No distortion of lower symmetry was looked for, except any that an order of spins or orbitals brings, so the crystal may be unstable against one.", "The hull is built from a list of measured and predicted phases of these elements, in the same method. Most of those were relaxed by a learned potential and then loosely by DFT, which in a few left the potential's cell as it was.", "In our tests the cohesive energies of 22 transition metals missed by 0.4 eV per atom on average, and a compound carries its elements' errors in proportion.", "The states at the Fermi level are averaged over about 0.1 eV.", "A label such as La1 counts that element's sites, in the structure's order.", "Our list of phases has no other structure of this formula, so none was compared."], "structure": {"cell": {"a": 7.584, "b": 4.081, "c": 9.837}, "sites": [["La", "2a", 0, 0, 0], ["La", "2b", 0.5, 0, 0.1142], ["Ni", "2a", 0, 0, 0.268], ["Rh", "2b", 0.5, 0, 0.8479], ["Zn", "4c", 0.1909, 0, 0.7179], ["Zn", "4c", 0.2919, 0, 0.3934]], "relaxed_in": "r²SCAN", "before_relaxation": {"source": "a calculated one from the Open Quantum Materials Database", "space_group": "Amm2", "cell": {"a": 7.709, "b": 4.073, "c": 9.841}, "sites": [["La", "2a", 0, 0, 0], ["La", "2b", 0.5, 0, 0.1196], ["Ni", "2a", 0, 0, 0.275], ["Rh", "2b", 0.5, 0, 0.8466], ["Zn", "4c", 0.1923, 0, 0.7158], ["Zn", "4c", 0.2917, 0, 0.4015]]}}, "values": {"formation_energy_eV_per_atom": -0.504, "energy_above_hull_meV_per_atom": 12, "cohesive_energy_eV_per_atom": 3.48, "band_gap_eV": 0.0, "states_at_fermi_level_per_eV_per_atom": 0.48, "unenhanced_sommerfeld_coefficient_mJ_per_K2_per_mol_of_atoms": 1.13, "density_g_per_cm3": 7.65, "volume_Å3_per_atom": 19.03, "magnetic_order": "none", "dimensions_of_bonding": 3, "is_polar": true, "nearest_neighbours_Å": {"Ni–Zn": 2.53, "La–Rh": 2.62, "Rh–Zn": 2.62, "La–Ni": 2.64}, "neighbours": {"La1": "3 Ni (1 at 2.64 and 2 at 3.06 Å), 10 Zn (2 at 3.13, 4 at 3.19 and 4 at 3.29 Å) and 2 La at 3.96 Å", "La2": "3 Rh (1 at 2.62 and 2 at 3.07 Å), 10 Zn (2 at 3.17, 4 at 3.27 and 4 at 3.37 Å) and 2 La at 3.96 Å", "Ni": "6 Zn (2 at 2.53 and 4 at 2.55 Å) and 3 La (1 at 2.64 and 2 at 3.06 Å)", "Rh": "6 Zn (4 at 2.62 and 2 at 2.67 Å) and 3 La (1 at 2.62 and 2 at 3.07 Å)", "Zn1": "2 Ni at 2.55 Å, 1 Rh at 2.67 Å, 4 Zn (2 at 2.78, 1 at 2.90 and 1 at 3.28 Å) and 5 La (1 at 3.13, 2 at 3.27 and 2 at 3.29 Å)", "Zn2": "1 Ni at 2.53 Å, 2 Rh at 2.62 Å, 4 Zn (2 at 2.78, 1 at 3.16 and 1 at 3.28 Å) and 5 La (1 at 3.17, 2 at 3.19 and 2 at 3.37 Å)"}, "lowest_mixture_of_other_formulas": [{"formula": "LaNiZn2", "space_group": "Cmcm", "share_of_atoms": 0.5, "formation_energy_eV_per_atom": -0.406, "structure_is_by_analogy": true}, {"formula": "LaRhZn2", "space_group": "Pnma", "share_of_atoms": 0.5, "formation_energy_eV_per_atom": -0.626, "structure_is_from": "our own calculations"}], "energy_above_that_mixture_meV_per_atom": 12}, "notes_on_the_results": {"notes": ["The formation energy is relative to double hcp La, ferromagnetic fcc Ni, fcc Rh and hcp Zn.", "The relaxed crystal is itself among the listed phases, one from OQMD.", "No lower state came from starting with parallel spins."]}, "run_times": {"relaxation_and_ground_state": ["The learned potential PET-OMat, first guess at the structure, which DFT may not use (8 atoms): 13 s on 4 vCPUs (AMD EPYC).", "r²SCAN single point, 5 runs (8 atoms): from 15 s (72 k-points, spin-polarised) to 43 s (600 k-points) on 4 vCPUs (AMD EPYC), summing to 2.3 min.", "r²SCAN relaxation (8 atoms, 240 k-points, 7 steps): 19 s on 16 vCPUs (AMD EPYC).", "r²SCAN single point with band energies (8 atoms, 288 k-points, bands at 270 k-points): 23 s on 16 vCPUs (AMD EPYC).", "Together these used 21 vCPU-minutes."]}}